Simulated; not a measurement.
{"formula": "KHgTlSe", "space_group": "F-43m", "property": "refractive index and optical absorption", "method": {"name": "r²SCAN with spin–orbit coupling, by independent particles, with the shift that would give HSE06's gap without the coupling, and without excitons, local fields or phonons", "program": "dft", "known_error": "In our tests it missed 15 measured gaps of compounds of Tl, Pb or Bi by 0.4 eV on average, mostly too low, and eight refractive indices were 4% too high."}, "notes": ["Each transition is smeared by 0.1 eV, which limits how well an onset is placed.", "The remaining notes are on the crystal's structure and ground state.", "The gap in r²SCAN+rVV10 is typically 20 to 30% too narrow, by our tests.", "With spin–orbit coupling a gap in r²SCAN+rVV10 is usually too narrow, so it needn't be nearer the real one than the gap without."], "caution": "Some of these results are doubtful; see the notes after them.", "structure": {"cell": {"a": 7.734}, "sites": [["K", "4a", 0, 0, 0], ["Hg", "4c", 0.25, 0.25, 0.25], ["Tl", "4b", 0.5, 0.5, 0.5], ["Se", "4d", 0.75, 0.75, 0.75]], "relaxed_in": "r²SCAN+rVV10", "starting_structure": "a calculated one from the Alexandria database"}, "values": {"refractive_index_at_long_wavelengths": 3.39, "electronic_permittivity": 11.5, "refractive_index_at_589_nm": 4.64, "abbe_number": null, "onset_of_direct_absorption_at_1_per_μm_eV": 1.25, "onset_above_band_gap_eV": 0.0, "onset_of_direct_absorption_at_10_per_μm_eV": 1.81, "direct_absorption_at_589_nm_per_μm": 30, "efficiency_of_an_ideal_solar_cell_0.5_μm_thick_by_direct_absorption_percent": 32.4}, "ground_state": {"method": "r²SCAN+rVV10", "program": "dft", "energy_above_hull_meV_per_atom": 60, "magnetic_order": "none"}, "notes_on_the_results": {"notes": ["Every transition is moved up by 0.19 eV, which without the coupling would make the least direct gap 1.71 eV, as in HSE06. The coupling narrows r²SCAN's least direct gap by 0.46 eV, to 1.06 eV, which the shift makes 1.25 eV. It narrows r²SCAN's band gap by 0.46 eV, and the same change turns the 1.71 eV in HSE06 into 1.25 eV.", "Up to 8 eV, the mean ε₂, smoothed by 0.1 eV, has peaks of 23 at 2.9 eV, 5.6 at 5.7 eV and 4.5 at 6.4 eV.", "Light of 589 nm lies above the direct gap, so the index there is the real part of a complex one, which we haven't tested and which can change fast with the wavelength. The index doesn't rise from 656 nm to 486, where it is 4.47 and 3.96, so it has no Abbe number.", "Sunlight (AM1.5G) offers 37.4 mA/cm² above the band gap of 1.25 eV, of which a film 500 nm thick on a mirror, with no reflection at its front, absorbs 36.7. With only the radiative loss of a perfect absorber with that gap, a film's efficiency would be 32.4%.", "Without the coupling, by the same functional and shift, absorption would reach 1 per μm at 1.71 eV, which is at its band gap of 1.71 eV; at 589 nm the absorption would be 17 per μm and the index 4.39; a film's efficiency would be 28.7%."]}, "run_times": {"this_property": ["r²SCAN single point, 2 runs (4 atoms): 5 s (5×5×5 k-mesh) and 6 s (7×7×7 k-mesh) on 4 vCPUs (Intel Xeon).", "r²SCAN single point with band energies, 3 runs (4 atoms, 5×5×5 k-mesh): from 6 s (bands at 14 k-points) to 9 s (bands at 42 k-points) on 4 vCPUs (Intel Xeon), summing to 23 s.", "HSE06 single point with band energies (4 atoms, 5×5×5 k-mesh, bands at 4 k-points): 18 s on 16 vCPUs (Intel Xeon).", "r²SCAN+SOC single point with band energies (4 atoms, 5×5×5 k-mesh, with a search for the band edges over many further k-points): 6 s on 16 vCPUs (Intel Xeon).", "r²SCAN+SOC single point with independent-particle optics (4 atoms, 5×5×5 k-mesh, 30×30×30 k-mesh for the optics, 102 bands): 3.4 min on 16 vCPUs (Intel Xeon).", "r²SCAN single point with independent-particle optics (4 atoms, 5×5×5 k-mesh, 30×30×30 k-mesh for the optics, 51 bands): 53 s on 16 vCPUs (Intel Xeon).", "r²SCAN single point with independent-particle optics (4 atoms, 5×5×5 k-mesh, 51 bands, k·p interpolation between the k-points): 14 s on 4 vCPUs (Intel Xeon).", "Together these used 78 vCPU-minutes."]}}